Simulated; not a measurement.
{"reaction": "MoO2Cl2(PMe3) → MoO2Cl2 + PMe3", "what": "Loss of PMe3 from dichlorodioxo(trimethylphosphine)molybdenum as a neutral molecule, in the gas", "ligands": {"PMe3": "trimethylphosphine"}, "about": "Each species is calculated as one uncharged molecule in vacuum, in its lowest form found, whatever its form in a real solid, liquid or vapour. Molecules are chosen to fill series, and some have never been made.", "series": ["Loss of L from MoO2Cl2L as a neutral molecule, in the gas"], "method": {"program": "The DFT code, in Gaussian basis sets, with all electrons and scalar relativity (X2C).", "structures": "Shapes, conformers and spins were searched with the learned potential OrbMol-v2. The lowest few of each spin were then relaxed in PBE0-D3(BJ), which also gave the harmonic vibrations. That used x2c-TZVPPall on C and H, and the energies' basis on other atoms.", "energies": "Single points on those structures, each with a search for lower electronic states, in x2c-TZVPPall (quadruple zeta from K on) with added diffuse functions, and with no counterpoise correction. Open shells are unrestricted, and so is a singlet where that lowers it. Each species has the spin that is lowest in ωB97M-V, which is the main method. ωB97M(2) is a double hybrid.", "CCSD(T)": "On restricted Hartree–Fock orbitals, in x2c-TZVPPall, plus MP2's change on going to x2c-QZVPPall with added diffuse functions. Hf to Hg instead have cc-pwCVTZ-PP and cc-pwCVQZ-PP, with core potentials. The valence is correlated, with any shells just under it, and the rest is frozen. It isn't extrapolated to a complete basis.", "thermal_terms": "An ideal gas at 1 bar, of rigid rotors with PBE0-D3(BJ)'s unscaled harmonic vibrations. The entropy of modes under about 100 cm⁻¹ is damped by Grimme's formula. Only one conformer counts, so entropies and free energies of floppy molecules are rough. All the methods share these terms, and the spin–orbit shift.", "charges_and_bond_orders": "Intrinsic charges and spin populations come from the DFT code's own form of intrinsic atomic orbitals, and bond orders are Wiberg–Mayer indices in similar orbitals.", "spin_orbit_coupling": "Its shift is that of self-consistent two-component PBE0, in a triple-zeta basis with spin–orbit core potentials on heavy atoms. A light degenerate radical has its first-order lowering instead, and a free F, Cl or Br atom has its hydride's shift plus that lowering (an atom's from the DFT code's built-in PBE atom)."}, "check_against_measurements": "On 25 measured binding enthalpies of neutral ligands (mostly CO on transition metals, and amines and ethers on group 13), ωB97M-V is off by a mean of 13 kJ/mol (12%), and misses the marks that were set beforehand. Its changes between like molecules are 52% off, and 23 of the 27 clear ones have the right sign. The other methods' mean errors are PBE0-D3(BJ) 14% (a miss), r²SCAN-D4 17% (a miss), ωB97M(2) 27% (a miss), CCSD(T) 9.9% on 18. CCSD(T)'s leaves out 2 cases with a free Cu atom or opposed spins, withheld by a rule made after this check showed that such values can be far off.", "check_of_the_search": "Of 139 random reactions that were searched again, with 2.5 times the effort and other random starts, 0 of 263 species and 2 of 32 saddles came out over 4 kJ/mol lower. The largest fall in a barrier was 41 kJ/mol (13%). The reaction enthalpies moved by a mean of 0.1 kJ/mol (0.04%). That leaves out 1 whose repeat hadn't ended.", "products_less_reactants": {"enthalpy_at_298_K_kJ_per_mol": {"ωB97M-V": 96.0, "PBE0-D3(BJ)": 106.7, "r²SCAN-D4": 97.2, "ωB97M(2)": 99.9, "CCSD(T)": 101.3}, "agreement": "The 5 values agree on its sign. They span 11 kJ/mol, or 11% of ωB97M-V's.", "its_parts_kJ_per_mol": {"ωB97M-V electronic energy": 103.2, "spin–orbit shift": 0.0, "PBE0-D3(BJ) zero-point energy": -5.9, "heating to 298 K": -1.2}, "PBE0-D3(BJ)_entropy_at_298_K_J_per_mol_K": 164, "ωB97M-V_Gibbs_energy_at_1_bar_kJ_per_mol": {"298 K": 47, "500 K": 12, "700 K": -23}, "D3(BJ)_dispersion's_part_of_PBE0's_value_kJ_per_mol": 25.9}, "the_broken_bond_in_PBE0-D3(BJ)": {"ligand": "PMe3", "distances_Å": {"Mo–P": 2.555}, "bond_order": 0.53, "relaxed_force_constant_N_per_m": 122, "ligand's_intrinsic_charge_e": 0.45, "ligand's_Bader_charge_e": 0.37, "electronic_energy_to_part_the_unrelaxed_fragments_kJ_per_mol": 204, "their_relaxation_afterwards_kJ_per_mol": {"the rest": -71, "the ligand": -19}}, "ceilings_on_the_rate": {"method": "A rough ceiling, as no path was searched: the equilibrium constant, times the rate at which the two products would rejoin if every collision of hard spheres 5 Å across did so, and at most kT/h. A barrier to rejoining, a change of spin or the need to line up makes the real rate lower, perhaps by powers of ten. It's the forward rate alone, in the high-pressure limit, so a small molecule at a reactor's pressure can be far slower, and a surface far faster. The rates aren't checked against measurements, and an error of 10 kJ/mol changes one 8-fold at 300 °C. The methods share their entropies, whose error can be tenfold too, and isn't in the spread.", "200 °C": {"log10_of_the_rate_per_s": {"ωB97M-V": 7.9, "PBE0-D3(BJ)": 6.7, "r²SCAN-D4": 7.8, "ωB97M(2)": 7.5, "CCSD(T)": 7.3}, "spread_across_methods_in_powers_of_ten": 1.2, "in_ωB97M-V": {"set_by": "the products' parting", "ΔH_kJ_per_mol": 93, "log10_of_the_prefactor_of_exp(−ΔH/RT)_per_s": 18.2}}, "300 °C": {"log10_of_the_rate_per_s": {"ωB97M-V": 9.7, "PBE0-D3(BJ)": 8.8, "r²SCAN-D4": 9.6, "ωB97M(2)": 9.4, "CCSD(T)": 9.3}, "spread_across_methods_in_powers_of_ten": 1.0, "in_ωB97M-V": {"set_by": "the products' parting", "ΔH_kJ_per_mol": 92, "log10_of_the_prefactor_of_exp(−ΔH/RT)_per_s": 18.1}}, "400 °C": {"log10_of_the_rate_per_s": {"ωB97M-V": 11.0, "PBE0-D3(BJ)": 10.2, "r²SCAN-D4": 10.9, "ωB97M(2)": 10.7, "CCSD(T)": 10.6}, "spread_across_methods_in_powers_of_ten": 0.8, "in_ωB97M-V": {"set_by": "the products' parting", "ΔH_kJ_per_mol": 90, "log10_of_the_prefactor_of_exp(−ΔH/RT)_per_s": 18.0}}}, "species": [{"species": "MoO2Cl2(PMe3)", "name": "dichlorodioxo(trimethylphosphine)molybdenum", "formula": "C3H9Cl2MoO2P", "spin": "singlet", "starts_relaxed": {"by the learned potential": 40, "by DFT, until clearly higher": 1}, "in_PBE0-D3(BJ)": {"bonds_to_the_centre": [{"ligand": "O", "count": 2, "distances_Å": {"Mo–O": 1.68}, "bond_order": 1.8, "relaxed_force_constant_N_per_m": 766, "ligand's_intrinsic_charge_e": -0.52}, {"ligand": "Cl", "count": 1, "distances_Å": {"Mo–Cl": 2.302}, "bond_order": 0.72, "relaxed_force_constant_N_per_m": 222, "ligand's_intrinsic_charge_e": -0.4}, {"ligand": "Cl", "count": 1, "distances_Å": {"Mo–Cl": 2.376}, "bond_order": 0.61, "relaxed_force_constant_N_per_m": 160, "ligand's_intrinsic_charge_e": -0.48}, {"ligand": "PMe3", "count": 1, "distances_Å": {"Mo–P": 2.555}, "bond_order": 0.53, "relaxed_force_constant_N_per_m": 122, "ligand's_intrinsic_charge_e": 0.45}], "angles_degrees": {"Cl–Mo–Cl": [87], "Cl–Mo–O": [105, 122], "Cl–Mo–P": [77, 163], "O–Mo–O": [109], "O–Mo–P": [84]}, "centre's_charge_e": {"intrinsic": 1.48, "Bader": 2.41}, "dipole_moment_D": 7.5, "highest_filled_level_eV": -7.75, "orbital_gap_eV": 4.89, "zero_point_energy_kJ_per_mol": 326.0, "entropy_at_298_K_J_per_mol_K": 489, "strongest_harmonic_infrared_bands_[cm⁻¹,km/mol]": [[384, 82], [413, 95], [977, 138], [990, 189], [1031, 109]], "atoms_Å": "Mo 0.000 0.000 0.000; O 1.571 0.562 0.194; O 0.033 -1.516 -0.723; Cl -0.954 1.397 -1.561; Cl -1.757 0.656 1.459; C 0.815 -0.272 3.584; P 0.491 -1.307 2.140; C 1.983 -2.303 1.905; C -0.806 -2.471 2.612; H 1.634 0.410 3.351; H -0.076 0.312 3.810; H 1.085 -0.886 4.444; H 2.811 -1.638 1.657; H 1.822 -2.980 1.066; H 2.223 -2.875 2.802; H -0.990 -3.149 1.778; H -1.720 -1.918 2.824; H -0.507 -3.045 3.491"}}, {"species": "MoO2Cl2", "name": "dichlorodioxomolybdenum", "formula": "Cl2MoO2", "spin": "singlet", "starts_relaxed": {"by the learned potential": 16, "by DFT, until clearly higher": 3}, "in_PBE0-D3(BJ)": {"bonds_to_the_centre": [{"ligand": "O", "count": 2, "distances_Å": {"Mo–O": 1.66}, "bond_order": 1.88, "relaxed_force_constant_N_per_m": 878, "ligand's_intrinsic_charge_e": -0.46}, {"ligand": "Cl", "count": 2, "distances_Å": {"Mo–Cl": 2.246}, "bond_order": 0.85, "relaxed_force_constant_N_per_m": 282, "ligand's_intrinsic_charge_e": -0.33}], "angles_degrees": {"Cl–Mo–Cl": [111], "Cl–Mo–O": [110], "O–Mo–O": [107]}, "centre's_charge_e": {"intrinsic": 1.57, "Bader": 2.49}, "dipole_moment_D": 1.17, "highest_filled_level_eV": -9.98, "orbital_gap_eV": 6.18, "zero_point_energy_kJ_per_mol": 24.6, "entropy_at_298_K_J_per_mol_K": 338, "strongest_harmonic_infrared_bands_[cm⁻¹,km/mol]": [[243, 3], [447, 30], [462, 118], [1036, 182], [1073, 121]], "atoms_Å": "Mo 0.000 0.000 0.000; O -0.266 -1.165 -1.152; O -1.480 0.655 0.369; Cl 0.886 -0.942 1.836; Cl 1.343 1.594 -0.836"}}, {"species": "PMe3", "name": "trimethylphosphine", "formula": "C3H9P", "smiles": "CP(C)C", "spin": "singlet"}], "run_times": ["search over shapes, conformers and spins, with the learned potential OrbMol-v2, 3 runs (5 to 18 atoms): 15 to 109 s each on 4 vCPUs (AMD EPYC).", "PBE0-D3(BJ) relaxations and vibrations, in the DFT code (18 atoms): 263 s on 8 vCPUs (AMD EPYC).", "single points in four functionals, with PBE0's charges and bond orders, in the DFT code (18 atoms): 173 s on 8 vCPUs (AMD EPYC).", "PBE0-D3(BJ) relaxations and vibrations, in the DFT code, 2 runs (5 to 13 atoms): 23 to 180 s each on 4 vCPUs (AMD EPYC).", "single points in four functionals, with PBE0's charges and bond orders, in the DFT code, 2 runs (5 to 13 atoms): 33 to 56 s each on 4 vCPUs (AMD EPYC).", "PBE0 single points without and with spin–orbit coupling, in the DFT code (18 atoms): 18 s on 8 vCPUs (AMD EPYC).", "CCSD(T) in a triple-zeta basis, and MP2 in a quadruple-zeta one, in the DFT code (18 atoms): 375 s on 32 vCPUs (AMD EPYC).", "PBE0 single points without and with spin–orbit coupling, in the DFT code, 2 runs (5 to 13 atoms): 5 to 7 s each on 4 vCPUs (AMD EPYC).", "CCSD(T) in a triple-zeta basis, and MP2 in a quadruple-zeta one, in the DFT code (5 atoms): 23 s on 8 vCPUs (AMD EPYC).", "CCSD(T) in a triple-zeta basis, and MP2 in a quadruple-zeta one, in the DFT code (13 atoms): 18 s on 16 vCPUs (AMD EPYC).", "PBE0-D3(BJ) single points of the two unrelaxed fragments, in the DFT code (5 atoms): 8 s on 8 vCPUs (AMD EPYC)."]}